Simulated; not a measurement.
{"formula": "La2YMg3Ir2Pt", "space_group": "Amm2", "property": "electric field gradients and quadrupole couplings", "method": {"name": "r²SCAN", "program": "dft", "known_error": "These runs use's own PAW data, which differ from the ground state's."}, "notes": ["The gradients are for atoms at rest. Vzz is the tensor's principal value of largest size. A coupling is the size of eQVzz/h, for the isotope's tabulated quadrupole moment Q (Stone, IAEA, INDC(NDS)-0833, 2021). A site's number counts its element's sites in the structure's order.", "Spin–orbit coupling is left out, which can move the gradients at and beside Ir and Pt. In our tests it moved some heavy elements' by next to nothing, and Bi's in Bi₂Se₃ by over half.", "We haven't compared a gradient at Pt with measurement, so the known error doesn't cover it."], "values": {"sites": {"La": {"Vzz_1e21_V_per_m2": 3.03, "asymmetry": 0.12, "isotope": "139La", "quadrupole_coupling_size_MHz": 15.1, "highest_NQR_line_MHz": 3.23}, "Y": {"Vzz_1e21_V_per_m2": -3.09, "asymmetry": 0.71}, "Mg1": {"Vzz_1e21_V_per_m2": -1.0, "asymmetry": 0.36, "isotope": "25Mg", "quadrupole_coupling_size_MHz": 4.83, "highest_NQR_line_MHz": 1.41}, "Mg2": {"Vzz_1e21_V_per_m2": 0.69, "asymmetry": 0.44, "isotope": "25Mg", "quadrupole_coupling_size_MHz": 3.33, "highest_NQR_line_MHz": 0.964}, "Ir": {"Vzz_1e21_V_per_m2": 17.1, "asymmetry": 0.65, "Vzz_axis": "along a", "isotope": "191Ir", "quadrupole_coupling_size_MHz": 337, "highest_NQR_line_MHz": 180}, "Pt": {"Vzz_1e21_V_per_m2": 7.32, "asymmetry": 0.43}}}, "structure": {"cell": {"a": 4.107, "b": 13.022, "c": 7.41}, "sites": [["La", "4d", 0, 0.2106, 0], ["Y", "2a", 0, 0, 0.3742], ["Mg", "2b", 0.5, 0, 0.0334], ["Mg", "4e", 0.5, 0.1169, 0.6641], ["Ir", "4e", 0.5, 0.1627, 0.2861], ["Pt", "2a", 0, 0, 0.7803]], "relaxed_in": "r²SCAN", "starting_structure": "a calculated one from the Open Quantum Materials Database"}, "ground_state": {"method": "r²SCAN", "program": "dft", "energy_above_hull_meV_per_atom": 0, "magnetic_order": "none"}, "notes_on_the_results": {"notes": ["By Löwdin's projections in the DFT code, Ir's d orbitals hold 8.33 electrons, and dxy + dx²−y² − (dxz + dyz)/2 − dz² is +0.02, with z along the axis of Vzz. These counts move charge from anions to cations, so they compare only between sites with like neighbours, and to about 0.03 electron. A positive imbalance makes Vzz more positive, but uneven p orbitals, which aren't counted, often outweigh it.", "The gradient at Pt is what is left of large parts that cancel.", "The gradient at Ir is less sure than the known error says.", "At La, Y, Mg1, Mg2 and Pt, a coarser mesh of k-points may change the gradient by up to a quarter, or by 0.04 × 10²¹ V/m² where it is small."]}, "run_times": {"this_property": ["r²SCAN single point with electric field gradients (9 atoms, 2,112 k-points): 4.2 min on 4 vCPUs (Intel Xeon).", "r²SCAN single point with electric field gradients on a coarser k-mesh as a check (9 atoms, 1,040 k-points): 2.9 min on 4 vCPUs (Intel Xeon).", "r²SCAN single point (9 atoms, 480 k-points): 54 s on 4 vCPUs (AMD EPYC).", "Together these used 32 vCPU-minutes."]}}